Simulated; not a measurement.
{"property": "binding of a point defect to a dislocation", "host": "Si", "host_structure": "diamond-cubic", "dislocation": "perfect screw dislocation", "burgers_vector": "1/2⟨110⟩, 3.85 Å long", "line": "⟨110⟩", "form": "glide set, reconstructed with a double period, which in r²SCAN lies 0.08 eV/Å above the lowest form found", "defect": "interstitial W", "series": ["Interstitials at the perfect screw dislocation (glide set) in Si, by defect", "Interstitial W at the dislocations of Si, by dislocation", "Interstitial W at the perfect screw dislocation (glide set) in diamond-cubic elements, by host"], "definition": "The defect's energy in the perfect crystal less that at its best place found at the core, each over the same cell without it, so that a positive value means attraction. The defect is defined by the atoms added and removed, and may take any shape. The main value has the Fermi level at the middle of each method's own gap, and on each side the charge that HSE06 makes stable there, among those found. The cores' own bands keep their filling.", "cell": "A periodic cell of 576 atoms, 15.4 Å long along the line, has two straight dislocations of opposite sign. Each lies 19 Å from the nearest other, and the cell was strained to cancel its mean stress, except along the line. They were begun undissociated, and the cell is too small for widely split partials. One dislocation takes the defect.", "method": "Plane-wave PAW DFT in our DFT code, at 0 K, with no vibrations or spin–orbit coupling. Every run has a cutoff of 330 eV (the middle of its fade, and below the program's default for many elements) and Gaussian smearing of 0.01 eV. r²SCAN relaxed the structures, at its own lattice. The values in HSE06 and a dielectric-dependent r²SCAN hybrid (8.5% exact exchange, which is 1/ε∞ in r²SCAN) are single points on those. Each supercell's energy follows our DFT code's search for lower electronic states, magnetic ones included. The reference is a perfect supercell of 576 atoms with the same length along the line. Forces are under 0.02 eV/Å, at the k-point (¼, ¼, ¼). Charged cells have Kumagai and Oba's correction, with r²SCAN's static permittivity (a mean of 11.7), and the two cells are aligned by the potential at the atoms farthest from the cores. A charge counts only where our own test finds its carriers bound to the defect, and not spread through the cell or along a core. A carrier that only a hybrid's own relaxation would trap is missed.", "search": "At the core the learned potential PET-MAD made 96 relaxations, from unlike hollows and other places and from random leaps. At each charge of the main search another learned potential relaxed 76 starts. In 160 more in all, the interstitial had changed places with a near atom. DFT relaxed 19 structures: the lowest of those, and at other charges its own lowest. The perfect crystal was searched likewise, with 3 in DFT.", "known_errors": "This kind of calculation missed its small check against measurements. In Si, r²SCAN binds neutral O 44% and neutral B 90% more strongly than measured, and neutral Au 53% more weakly, though measurements average over sites. A weaker check of sites, mostly against images of nitride alloys, passed with 9 of 10: in eight cases in GaN, AlN and diamond (four from one experiment) r²SCAN puts the solute on the observed side of the core, as its size alone would, and in GaN it picks the dislocation that gathers more Al, but not the one that gathers more Mg. Binding energies in other hosts, and the charge levels, are unchecked. In 15 repeats, a cell with 1.8 times the atoms changed r²SCAN's binding by 0.025 eV (3%) on average, and by up to 0.08 eV (20%) for a charged dopant in GaAs. In 5, a longer line changed it by 0.016 eV (1%) on average. In 29 random cases, two searches from different seeds, one twice as wide and neither with exchanges of atoms, gave main values within 0.05 eV in 25. For a vacancy and an interstitial in SiC they differed by 0.6 and 0.7 eV (19 and 66%). In 6 cases the energy at some charge differed by over 0.1 eV, so the other charges and the levels are less sure. On 67 bindings in 14 semiconductors, r²SCAN in VASP differed by 0.024 eV (2%) on average, and at most by 0.18 eV (43%), for Cu in InP. That leaves out five in which VASP ended in another spin state, and those in which it gave no value. In 58 tests of r²SCAN, PBEsol and RPBE on small cells, these settings gave forces within 0.5% of those at 600 eV with the default cores.", "charge": {"at_the_core": 0, "in_the_perfect_crystal": 0}, "binding_energy_eV": {"r²SCAN": 0.92, "HSE06": 1.01, "dielectric-dependent r²SCAN hybrid": 0.95}, "agreement": "All find attraction. They span 0.09 eV, or 9% of their mean size.", "by_charge": {"+2": {"r²SCAN at the core": "leaves holes in a band", "r²SCAN in the perfect crystal": "10 Si at 2.44–2.82 Å, 0.0 μB, and metastable, as freeing carriers to a band gains 0.16 eV"}, "+1": {"r²SCAN at the core": "10 Si at 2.36–2.87 Å, 1.0 μB, and metastable, as freeing carriers to a band gains 0.28 eV", "r²SCAN in the perfect crystal": "10 Si at 2.44–2.79 Å, 1.0 μB"}, "0": {"r²SCAN at the core": "8 Si at 2.40–2.82 Å, 0.0 μB", "r²SCAN in the perfect crystal": "10 Si at 2.44–2.75 Å, 0.0 μB", "binding_eV": {"r²SCAN": 0.92, "HSE06": 1.01}}, "−1": {"r²SCAN at the core": "6 Si at 2.37–2.64 Å, 1.0 μB", "r²SCAN in the perfect crystal": "not calculated"}, "−2": {"r²SCAN at the core": "6 Si at 2.35–2.62 Å, 0.0 μB, but not stable while the clean core is neutral, so the core itself may hold these carriers", "r²SCAN in the perfect crystal": "not calculated"}}, "charge_levels": {"about": "Transitions between the charges that count, in eV above the perfect crystal's valence edge, so with no shallow, hydrogen-like ones. HSE06 has only the charges that r²SCAN makes stable, or nearly so, in or near its gap, at the core or in the crystal. The core's are given only within the window in which the clean core stays neutral, as judged by the clean array's bands and by opening a bond to trap two carriers.", "r²SCAN": {"crystal's_gap": 0.77, "in_the_perfect_crystal": {"+1/0": 0.12}, "window": [0.21, 0.57], "at_the_core": "none found", "binding_eV_with_the_Fermi_level_at_the_window's_ends": [0.92, 0.92]}, "HSE06": {"crystal's_gap": 1.15, "in_the_perfect_crystal": {"+1/0": 0.37}, "window": [0.22, 0.95], "at_the_core": {"0/−1": 0.89}, "binding_eV_with_the_Fermi_level_at_the_window's_ends": [0.86, 1.07]}}, "by_place": {"about": "r²SCAN's binding at each unlike place that it relaxed, with the charge +1 there and in the perfect crystal. It leaves out 2 where the defect didn't hold that charge or the other dislocation changed, which may be lower.", "columns": ["x from the core's middle (Å)", "y", "the clean site's volume (% over the crystal's)", "nearest atoms", "binding (eV)"], "rows": [[5.0, 1.2, 1.0, "10 Si at 2.36–2.87 Å", 0.51], [0.7, -1.1, 3.3, "7 Si at 2.50–2.72 Å, with 3 μB, for 1 in the crystal", 0.26], [3.8, 1.9, 1.0, "8 Si at 2.37–2.86 Å", 0.22]]}, "structures_in_r²SCAN": {"about": "Of the main states. Atoms are given in Å from the guest, with z along the line, and at the core y normal to {111}. The crystal's nearest neighbours are 2.36 Å apart. An interstitial's clean site is the six nearest atoms of the clean cell. A Löwdin charge depends on its basis, and suits only a comparison of the two places.", "clean_core": {"period_ang": 7.7, "in_7.70_ang_of_line": {"rings_of_3_4_5_or_7_atoms": {"5": 4, "7": 8}, "atoms_without_their_four_usual_neighbours": {}}, "shortest_and_longest_bonds_ang": {"Si–Si": [2.29, 2.52]}, "least_and_greatest_bond_angle_deg": [92, 126]}, "at_the_core": {"ang_from_the_core's_middle": 1.9, "clean_site's_Voronoi_volume_percent_over_the_crystal's": 1.9, "electron's_potential_energy_at_the_clean_site_over_the_far_atoms'_eV": -0.08, "nearest_atoms": "8 Si at 2.40–2.82 Å", "host_atoms_that_moved_over_0.3_bonds": 0, "Lowdin_charge_e": 0.24, "moment_added_to_the_cell_muB": 0.0, "atoms": ["W 0.00 0.00 0.00", "Si 0.14 2.36 0.44", "Si -2.13 -0.80 0.82", "Si 1.68 -1.07 1.39", "Si 1.45 1.03 -1.95", "Si -2.05 1.59 0.80", "Si -1.69 -0.67 -2.09", "Si -0.46 -1.98 1.90", "Si 1.35 1.32 2.10", "Si 2.59 -1.91 -0.71", "Si 1.63 -1.16 -2.76", "Si -1.89 1.46 -3.07", "Si -3.07 2.33 -1.17", "Si -0.45 -1.94 -3.60", "Si 0.33 2.12 -3.65"]}, "in_the_perfect_crystal": {"nearest_atoms": "10 Si at 2.44–2.75 Å", "host_atoms_that_moved_over_0.3_bonds": 0, "Lowdin_charge_e": 0.04, "moment_added_to_the_cell_muB": 0.0, "relaxation_volume_from_the_cell's_pressure_ang3": 2.5, "atoms": ["W 0.00 0.00 0.00", "Si 1.15 -0.81 1.99", "Si -2.30 -0.81 0.00", "Si 0.00 2.44 0.00", "Si 1.15 -0.81 -1.99", "Si 2.24 -1.59 0.00", "Si -1.12 -1.59 1.94", "Si -2.24 1.59 0.00", "Si 1.12 1.59 1.94", "Si -1.12 -1.59 -1.94", "Si 1.12 1.59 -1.94"]}}, "run_times": ["r²SCAN relaxation of the host alone in the dipole's cell, with a search for lower electronic states, in our DFT code (576 atoms): 301 s on 32 vCPUs (AMD EPYC).", "a search of a defect's sites and shapes, with the learned potential PET-MAD, 2 runs (576 atoms): 230 to 415 s each on 16 vCPUs (AMD EPYC, Intel Xeon).", "r²SCAN relaxation of the defect in the dipole's cell, with a search for lower electronic states, in our DFT code, 19 runs (577 atoms): 45 to 154 s each on one H100.", "relaxations with a learned potential, and not DFT, 15 runs (577 atoms): 4 to 20 s each on one shared H100.", "r²SCAN relaxation of the host after the guest has left, in the dipole's cell, with a search for lower electronic states, in our DFT code, 4 runs (576 atoms): 26 to 40 s each on one H100.", "HSE06 single point of the defect in the dipole's cell, with a search for lower electronic states, in our DFT code, 4 runs (577 atoms): 62 to 89 s each on one H100.", "HSE06 single point of the host alone in the dipole's cell, with a search for lower electronic states, in our DFT code (576 atoms): 44 s on one H200.", "r²SCAN relaxation of carriers that the clean core traps, in the dipole's cell, with a search for lower electronic states, in our DFT code, 2 runs (576 atoms): 362 to 719 s each on 32 vCPUs (AMD EPYC).", "dielectric-dependent r²SCAN hybrid single point of the defect in the dipole's cell, with a search for lower electronic states, in our DFT code (577 atoms): 83 s on one H100.", "dielectric-dependent r²SCAN hybrid single point of the host alone in the dipole's cell, with a search for lower electronic states, in our DFT code (576 atoms): 59 s on one H200.", "r²SCAN relaxation of the host alone in the perfect supercell, with a search for lower electronic states, in our DFT code (576 atoms): 321 s on 32 vCPUs (AMD EPYC).", "r²SCAN relaxation of the defect in the perfect supercell, with a search for lower electronic states, in our DFT code, 3 runs (577 atoms): 751 to 1,953 s each on 32 vCPUs (AMD EPYC).", "HSE06 single point of the defect in the perfect supercell, with a search for lower electronic states, in our DFT code, 2 runs (577 atoms): 79 to 451 s each on one H200.", "HSE06 single point of the host alone in the perfect supercell, with a search for lower electronic states, in our DFT code (576 atoms): 47 s on one H100.", "HSE06 single point of the defect in the perfect supercell, with a search for lower electronic states, in our DFT code (577 atoms): 56 s on one H100.", "dielectric-dependent r²SCAN hybrid single point of the defect in the perfect supercell, with a search for lower electronic states, in our DFT code (577 atoms): 71 s on one H200.", "dielectric-dependent r²SCAN hybrid single point of the host alone in the perfect supercell, with a search for lower electronic states, in our DFT code (576 atoms): 56 s on one H200."]}